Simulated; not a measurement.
{"material": "amorphous HfSiO₄ on InAs", "family": "amorphous insulators on silicon, germanium and other cubic channels", "design": {"channel": "InAs", "host": "Si", "guest": "Hf", "share": 0.5, "nitrogen": 0}, "what": "one periodic stack of amorphous HfSiO₄ and InAs(001), with two interfaces", "formula": "Hf27In48As40O120Si27", "method": "A stack is periodic, with two abrupt interfaces on InAs(001), and has no native oxide, interlayer, hydrogen or fixed charge. Both of the channel's faces end in In. The insulator has just enough extra anions to take the electrons of the faces' cut bonds. The insulator was melted and quenched between the faces by the learned potential PET-MAD, with every mass set to 25 u, under restraints that keep the channel whole, its back bonds free of anions, the anions apart and the film unpolarised. Then r²SCAN relaxed it for up to about eight steps at one k-point, with the channel's inner planes held, and lined up the two sides by the potentials at their atoms. The insulator's edges are medians over 6 cells of the glass alone, which PET-MAD quenched and r²SCAN relaxed. They are from PBE0 with 1/ε∞ of exact exchange, in one snapshot of PET-MAD's zero-point and 300 K vibrations. The channel's edges are HSE06's at r²SCAN's lattice, with the valence edge raised as spin–orbit coupling raises r²SCAN's. The code is our DFT code, but for the channel's lattice and spin–orbit shift and the glass's ε∞, which are VASP's.", "check_against_measurements": {"summary": "This method failed its check, against internal photoemission from one group on 12 channels and photoemission from seven groups on silicon. Between channels, a change in the insulator's conduction edge over the channel's valence edge was 0.68 eV off (root mean square), where 0.5 was allowed and predicting no change gives 0.70. A change of insulator was 0.69 eV off for electrons, against 0.64, and 0.87 for holes, against 0.92. Without silica, both were about twice as far off as predicting no change. Against internal photoemission, the conduction edges of insulators other than silica lay 0.5 eV too low on silicon, on average, and 0.5 eV too high on germanium. Barriers for holes were 0.7 eV too high on average, and Al₂O₃'s and HfO₂'s on silicon 0.9 to 2.3 eV too high. Nine of the alloy channels weren't compared, SiGe among them. The channel's gap, which the barrier for electrons subtracts, is unchecked, as are the density, the permittivity and the bonds.", "properties": {}}, "caveats": ["The potential feels no long-range field, and it sets where the ions near the interface end up, and so the interface's dipole. Melting eight pairs again in r²SCAN moved their mean barriers by up to 0.7 eV, and the standard errors leave that out.", "A stack has a gap if r²SCAN gives it over 0.3 eV at its one k-point. The others are averaged in, and the mean is unsound if they are the majority.", "By our own rule, a cell is partly crystallised if its cations' strongest Bragg peak is over half a perfect crystal's. Glassy ones have 0.15 to 0.4 of it, and some lie between.", "The hybrid's gaps of these glasses can miss those of real films by about 2 eV either way. Silica's is 9.9 eV against a measured 8.9 (Afanas'ev and Stesmans, 2000)."], "this_stack": {"electron_barrier_ev": 4.374, "hole_barrier_ev": 2.95, "r2scan_gap_at_one_k_point_ev": 1.109}, "mean_of_all_stacks": {"electron_barrier_ev": 4.222, "hole_barrier_ev": 3.103, "percent_with_a_gap": 100.0}, "partly_crystallised": false, "strongest_bragg_peak_of_the_cations": 0.159, "mean_atom_of_the_channel_faces": {"bonds_to_insulator_anions": 2.125, "bonds_to_insulator_cations": 0.125, "bonds_along_the_face": 0.0, "share_with_under_four_bonds": 0.062}, "largest_force_left_ev_angstrom": 0.097, "quench_ps": 13.8, "structure_from_learned_potential": {"lattice_angstrom": [[12.219, 0.0, 0.0], [0.0, 12.219, 0.0], [0.0, 0.0, 34.359]], "sites_fractional": [["In", 0.9903, 0.0123, 0.4469], ["In", 0.2294, 0.2378, 0.443], ["In", 0.9871, 0.4963, 0.4454], ["In", 0.2883, 0.7876, 0.4429], ["In", 0.508, 0.0134, 0.4329], ["In", 0.7077, 0.2155, 0.4366], ["In", 0.4455, 0.4654, 0.4525], ["In", 0.77, 0.8067, 0.4547], ["As", 0.1289, 0.3882, 0.4005], ["As", 0.3637, 0.1316, 0.3956], ["As", 0.1237, 0.8806, 0.4046], ["As", 0.3781, 0.626, 0.402], ["As", 0.6095, 0.3854, 0.4063], ["As", 0.8745, 0.134, 0.3985], ["As", 0.6336, 0.8743, 0.3975], ["As", 0.8617, 0.6356, 0.4066], ["In", 0.0059, 0.2587, 0.3559], ["In", 0.2445, 0.9957, 0.355], ["In", 0.9968, 0.7468, 0.3592], ["In", 0.2542, 0.5066, 0.3549], ["In", 0.4993, 0.2558, 0.3556], ["In", 0.7531, 0.0019, 0.3543], ["In", 0.5044, 0.7492, 0.3557], ["In", 0.7502, 0.5077, 0.3585], ["As", 0.125, 0.125, 0.3112], ["As", 0.375, 0.375, 0.3112], ["As", 0.125, 0.625, 0.3112], ["As", 0.375, 0.875, 0.3112], ["As", 0.625, 0.125, 0.3112], ["As", 0.875, 0.375, 0.3112], ["As", 0.625, 0.625, 0.3112], ["As", 0.875, 0.875, 0.3112], ["In", 0.0, 0.0, 0.2667], ["In", 0.25, 0.25, 0.2667], ["In", 0.0, 0.5, 0.2667], ["In", 0.25, 0.75, 0.2667], ["In", 0.5, 0.0, 0.2667], ["In", 0.75, 0.25, 0.2667], ["In", 0.5, 0.5, 0.2667], ["In", 0.75, 0.75, 0.2667], ["As", 0.125, 0.375, 0.2223], ["As", 0.375, 0.125, 0.2223], ["As", 0.125, 0.875, 0.2223], ["As", 0.375, 0.625, 0.2223], ["As", 0.625, 0.375, 0.2223], ["As", 0.875, 0.125, 0.2223], ["As", 0.625, 0.875, 0.2223], ["As", 0.875, 0.625, 0.2223], ["In", 0.0, 0.25, 0.1778], ["In", 0.25, 0.0, 0.1778], ["In", 0.0, 0.75, 0.1778], ["In", 0.25, 0.5, 0.1778], ["In", 0.5, 0.25, 0.1778], ["In", 0.75, 0.0, 0.1778], ["In", 0.5, 0.75, 0.1778], ["In", 0.75, 0.5, 0.1778], ["As", 0.125, 0.125, 0.1334], ["As", 0.375, 0.375, 0.1334], ["As", 0.125, 0.625, 0.1334], ["As", 0.375, 0.875, 0.1334], ["As", 0.625, 0.125, 0.1334], ["As", 0.875, 0.375, 0.1334], ["As", 0.625, 0.625, 0.1334], ["As", 0.875, 0.875, 0.1334], ["In", 0.9898, 0.0116, 0.0931], ["In", 0.2513, 0.2577, 0.0883], ["In", 0.0092, 0.4902, 0.0914], ["In", 0.2625, 0.7448, 0.0892], ["In", 0.4991, 0.9978, 0.09], ["In", 0.7506, 0.2519, 0.087], ["In", 0.5022, 0.4951, 0.0854], ["In", 0.7487, 0.7481, 0.0904], ["As", 0.1426, 0.3978, 0.042], ["As", 0.3884, 0.1349, 0.0461], ["As", 0.1252, 0.8847, 0.0559], ["As", 0.3932, 0.6374, 0.0381], ["As", 0.6224, 0.3643, 0.0374], ["As", 0.8966, 0.1428, 0.0445], ["As", 0.6201, 0.8658, 0.0458], ["As", 0.876, 0.6118, 0.0513], ["In", 0.0287, 0.2722, 0.9954], ["In", 0.2247, 0.0326, 0.0162], ["In", 0.9967, 0.7547, 0.0188], ["In", 0.2321, 0.5603, 0.9964], ["In", 0.5352, 0.1999, 0.9909], ["In", 0.7658, 0.9953, 0.0175], ["In", 0.5488, 0.7286, 0.9905], ["In", 0.7769, 0.4802, 0.0023], ["O", 0.152, 0.158, 0.978], ["O", 0.024, 0.9064, 0.7529], ["O", 0.2903, 0.6343, 0.5588], ["O", 0.7351, 0.029, 0.6232], ["O", 0.5214, 0.1983, 0.8545], ["O", 0.2507, 0.9639, 0.9606], ["O", 0.4742, 0.6023, 0.7136], ["O", 0.6926, 0.6338, 0.9786], ["O", 0.862, 0.9826, 0.7948], ["O", 0.276, 0.537, 0.7791], ["Hf", 0.1424, 0.8096, 0.7222], ["O", 0.3271, 0.7683, 0.5019], ["O", 0.2498, 0.4324, 0.8489], ["O", 0.1979, 0.8003, 0.5973], ["O", 0.3698, 0.9385, 0.4601], ["O", 0.5411, 0.2789, 0.5171], ["O", 0.8565, 0.8071, 0.6073], ["O", 0.6547, 0.2206, 0.6409], ["O", 0.2009, 0.4893, 0.6799], ["O", 0.7334, 0.6187, 0.7007], ["Hf", 0.8934, 0.3668, 0.921], ["Hf", 0.7451, 0.7416, 0.745], ["O", 0.8608, 0.8631, 0.8556], ["Hf", 0.6036, 0.9645, 0.7536], ["O", 0.8334, 0.359, 0.8688], ["O", 0.8318, 0.3948, 0.6218], ["Hf", 0.7821, 0.5343, 0.6485], ["Hf", 0.7201, 0.9201, 0.8393], ["O", 0.6803, 0.3991, 0.7592], ["Hf", 0.4629, 0.27, 0.901], ["O", 0.8924, 0.3663, 0.9833], ["Si", 0.7871, 0.7285, 0.578], ["Si", 0.7653, 0.6401, 0.9376], ["Si", 0.5594, 0.8544, 0.6804], ["O", 0.2234, 0.0409, 0.8868], ["Hf", 0.8923, 0.0013, 0.7378], ["Si", 0.9705, 0.6133, 0.5331], ["O", 0.9417, 0.9798, 0.6705], ["O", 0.6609, 0.6256, 0.7712], ["O", 0.3651, 0.5997, 0.6488], ["Hf", 0.0097, 0.3072, 0.7538], ["O", 0.3886, 0.5505, 0.4982], ["O", 0.0035, 0.6088, 0.4882], ["Si", 0.3186, 0.442, 0.8096], ["Si", 0.8792, 0.8693, 0.9487], ["O", 0.8575, 0.1992, 0.6087], ["Si", 0.2558, 0.6632, 0.7922], ["O", 0.8093, 0.2842, 0.6913], ["O", 0.0912, 0.9676, 0.8327], ["Hf", 0.8006, 0.9013, 0.6485], ["O", 0.8616, 0.6883, 0.5412], ["O", 0.3513, 0.752, 0.7842], ["Si", 0.3917, 0.677, 0.6873], ["O", 0.933, 0.5416, 0.6634], ["O", 0.2634, 0.4837, 0.9465], ["O", 0.2385, 0.6568, 0.8385], ["O", 0.5166, 0.7603, 0.934], ["O", 0.4498, 0.7885, 0.67], ["O", 0.3548, 0.3056, 0.5536], ["O", 0.5457, 0.9877, 0.6907], ["Si", 0.0604, 0.023, 0.6555], ["O", 0.7397, 0.3608, 0.5382], ["Si", 0.5741, 0.7257, 0.893], ["Si", 0.1944, 0.9277, 0.5856], ["O", 0.1423, 0.3133, 0.5202], ["O", 0.9646, 0.347, 0.4718], ["O", 0.2585, 0.9289, 0.7521], ["O", 0.6029, 0.2392, 0.9315], ["O", 0.8767, 0.8693, 0.997], ["Hf", 0.361, 0.9561, 0.5171], ["O", 0.8043, 0.8767, 0.7107], ["O", 0.0436, 0.3367, 0.6039], ["O", 0.6804, 0.794, 0.5627], ["O", 0.6143, 0.2418, 0.7113], ["Hf", 0.2559, 0.1299, 0.9327], ["O", 0.7001, 0.2365, 0.8101], ["O", 0.2782, 0.7243, 0.7058], ["O", 0.6872, 0.6573, 0.9012], ["O", 0.0986, 0.9855, 0.6117], ["O", 0.5985, 0.8148, 0.7239], ["O", 0.4738, 0.4274, 0.8931], ["O", 0.0546, 0.3468, 0.9249], ["Hf", 0.7642, 0.4138, 0.8203], ["O", 0.2885, 0.4224, 0.6114], ["Si", 0.7336, 0.1524, 0.609], ["O", 0.0076, 0.8916, 0.9393], ["Hf", 0.9545, 0.2844, 0.6509], ["O", 0.4116, 0.1578, 0.9469], ["O", 0.1032, 0.5624, 0.8897], ["Si", 0.346, 0.8844, 0.7858], ["Hf", 0.7283, 0.1193, 0.928], ["O", 0.9253, 0.1657, 0.7414], ["O", 0.657, 0.4331, 0.6739], ["O", 0.3662, 0.3123, 0.4746], ["O", 0.4998, 0.6364, 0.8694], ["O", 0.0235, 0.3572, 0.6975], ["O", 0.6156, 0.1059, 0.4632], ["Si", 0.5821, 0.7937, 0.5308], ["Si", 0.1353, 0.6728, 0.8673], ["O", 0.313, 0.3212, 0.7887], ["O", 0.7969, 0.9654, 0.936], ["O", 0.4444, 0.3083, 0.666], ["O", 0.3802, 0.1208, 0.5138], ["Hf", 0.1853, 0.3206, 0.5757], ["O", 0.7287, 0.075, 0.7411], ["O", 0.952, 0.2299, 0.5345], ["O", 0.8245, 0.5208, 0.9387], ["Hf", 0.4871, 0.1572, 0.6821], ["Si", 0.031, 0.2622, 0.4988], ["Si", 0.2128, 0.2342, 0.7909], ["Si", 0.3781, 0.6595, 0.5239], ["Si", 0.2575, 0.5276, 0.6404], ["O", 0.3015, 0.9253, 0.8276], ["O", 0.0714, 0.6742, 0.5553], ["O", 0.4432, 0.4773, 0.819], ["Hf", 0.1553, 0.8378, 0.9447], ["O", 0.9495, 0.4912, 0.5507], ["Hf", 0.0559, 0.5366, 0.6984], ["Si", 0.3251, 0.1018, 0.6181], ["O", 0.2051, 0.9453, 0.5393], ["O", 0.0465, 0.6996, 0.7017], ["O", 0.4078, 0.1298, 0.7304], ["O", 0.5037, 0.9028, 0.5346], ["O", 0.1789, 0.1888, 0.7466], ["O", 0.0531, 0.1544, 0.6593], ["Hf", 0.1887, 0.423, 0.9022], ["O", 0.5686, 0.3671, 0.5858], ["O", 0.1425, 0.709, 0.7725], ["O", 0.0327, 0.7127, 0.8394], ["Hf", 0.6159, 0.5286, 0.7299], ["Si", 0.515, 0.5077, 0.8576], ["O", 0.2407, 0.1283, 0.8171], ["Hf", 0.973, 0.8734, 0.8134], ["O", 0.0849, 0.16, 0.4718], ["O", 0.1004, 0.2956, 0.8018], ["O", 0.1644, 0.596, 0.6171], ["O", 0.7028, 0.0833, 0.87], ["O", 0.6378, 0.4762, 0.8467], ["O", 0.6103, 0.8327, 0.868], ["Si", 0.2112, 0.0157, 0.8409], ["O", 0.1762, 0.7702, 0.8956], ["O", 0.286, 0.2708, 0.904], ["Si", 0.4103, 0.2501, 0.5146], ["O", 0.8691, 0.5361, 0.8184], ["O", 0.6909, 0.855, 0.7862], ["O", 0.2356, 0.1887, 0.6026], ["O", 0.0266, 0.4958, 0.755], ["O", 0.6551, 0.8306, 0.6504], ["Si", 0.6311, 0.2979, 0.5516], ["Hf", 0.9813, 0.6145, 0.7933], ["O", 0.3223, 0.0934, 0.6654], ["Hf", 0.8833, 0.3525, 0.5661], ["O", 0.1482, 0.9684, 0.6874], ["O", 0.6155, 0.0403, 0.8087], ["O", 0.8525, 0.7416, 0.9384], ["O", 0.8874, 0.9088, 0.4737], ["O", 0.4582, 0.9374, 0.7741], ["Hf", 0.7549, 0.2388, 0.7511], ["Hf", 0.2611, 0.0693, 0.7202], ["O", 0.4469, 0.155, 0.6133], ["O", 0.6708, 0.1786, 0.5685], ["O", 0.8702, 0.3361, 0.7786], ["O", 0.6345, 0.7794, 0.4882], ["O", 0.6622, 0.0888, 0.9819], ["Hf", 0.4324, 0.3241, 0.6098], ["O", 0.3136, 0.9829, 0.5988], ["O", 0.1365, 0.7106, 0.9817], ["Si", 0.6313, 0.1481, 0.8352], ["O", 0.7498, 0.6229, 0.6035], ["Si", 0.6841, 0.3034, 0.6764], ["Si", 0.1809, 0.6781, 0.5804], ["O", 0.8925, 0.7378, 0.7757], ["O", 0.853, 0.2108, 0.9318], ["O", 0.4976, 0.6926, 0.541]]}, "structure_after_r2scan": {"lattice_angstrom": [[12.219, 0.0, 0.0], [0.0, 12.219, 0.0], [0.0, 0.0, 34.359]], "sites_fractional": [["In", 0.9872, 0.0014, 0.4456], ["In", 0.2251, 0.2281, 0.4429], ["In", 0.9831, 0.4833, 0.4433], ["In", 0.2863, 0.7744, 0.4409], ["In", 0.5053, 0.0071, 0.4336], ["In", 0.7123, 0.21, 0.4385], ["In", 0.4449, 0.4518, 0.4516], ["In", 0.7651, 0.7933, 0.4547], ["As", 0.1319, 0.3831, 0.4002], ["As", 0.3621, 0.1261, 0.3958], ["As", 0.1223, 0.8729, 0.4039], ["As", 0.3833, 0.6184, 0.401], ["As", 0.6112, 0.3777, 0.4068], ["As", 0.8743, 0.129, 0.398], ["As", 0.6323, 0.8699, 0.3976], ["As", 0.8592, 0.6283, 0.4061], ["In", 0.0048, 0.2566, 0.3563], ["In", 0.2421, 0.9923, 0.3552], ["In", 0.9934, 0.7428, 0.3592], ["In", 0.2542, 0.5056, 0.3547], ["In", 0.4974, 0.2523, 0.3562], ["In", 0.7502, 0.9991, 0.3547], ["In", 0.5032, 0.7482, 0.3555], ["In", 0.7469, 0.5036, 0.3583], ["As", 0.125, 0.125, 0.3112], ["As", 0.375, 0.375, 0.3112], ["As", 0.125, 0.625, 0.3112], ["As", 0.375, 0.875, 0.3112], ["As", 0.625, 0.125, 0.3112], ["As", 0.875, 0.375, 0.3112], ["As", 0.625, 0.625, 0.3112], ["As", 0.875, 0.875, 0.3112], ["In", 0.0, 0.0, 0.2667], ["In", 0.25, 0.25, 0.2667], ["In", 0.0, 0.5, 0.2667], ["In", 0.25, 0.75, 0.2667], ["In", 0.5, 0.0, 0.2667], ["In", 0.75, 0.25, 0.2667], ["In", 0.5, 0.5, 0.2667], ["In", 0.75, 0.75, 0.2667], ["As", 0.125, 0.375, 0.2223], ["As", 0.375, 0.125, 0.2223], ["As", 0.125, 0.875, 0.2223], ["As", 0.375, 0.625, 0.2223], ["As", 0.625, 0.375, 0.2223], ["As", 0.875, 0.125, 0.2223], ["As", 0.625, 0.875, 0.2223], ["As", 0.875, 0.625, 0.2223], ["In", 0.0, 0.25, 0.1778], ["In", 0.25, 0.0, 0.1778], ["In", 0.0, 0.75, 0.1778], ["In", 0.25, 0.5, 0.1778], ["In", 0.5, 0.25, 0.1778], ["In", 0.75, 0.0, 0.1778], ["In", 0.5, 0.75, 0.1778], ["In", 0.75, 0.5, 0.1778], ["As", 0.125, 0.125, 0.1334], ["As", 0.375, 0.375, 0.1334], ["As", 0.125, 0.625, 0.1334], ["As", 0.375, 0.875, 0.1334], ["As", 0.625, 0.125, 0.1334], ["As", 0.875, 0.375, 0.1334], ["As", 0.625, 0.625, 0.1334], ["As", 0.875, 0.875, 0.1334], ["In", 0.9912, 0.01, 0.0923], ["In", 0.2522, 0.2559, 0.0874], ["In", 0.0092, 0.4898, 0.0901], ["In", 0.2632, 0.7429, 0.0887], ["In", 0.5001, 0.9962, 0.0892], ["In", 0.7502, 0.2511, 0.086], ["In", 0.503, 0.493, 0.0844], ["In", 0.7497, 0.7462, 0.0896], ["As", 0.1386, 0.3903, 0.0402], ["As", 0.3857, 0.1295, 0.0442], ["As", 0.1224, 0.8784, 0.0546], ["As", 0.3902, 0.6331, 0.0367], ["As", 0.6181, 0.3574, 0.0357], ["As", 0.8943, 0.1382, 0.043], ["As", 0.6172, 0.8594, 0.0444], ["As", 0.8737, 0.6081, 0.0494], ["In", 0.0256, 0.2633, 0.9921], ["In", 0.2239, 0.0224, 0.0137], ["In", 0.9944, 0.7501, 0.0161], ["In", 0.2288, 0.5511, 0.9946], ["In", 0.5299, 0.1867, 0.9875], ["In", 0.7637, 0.9891, 0.0164], ["In", 0.5463, 0.7208, 0.988], ["In", 0.7741, 0.4733, 0.0007], ["O", 0.1486, 0.1472, 0.9755], ["O", 0.0131, 0.8864, 0.7501], ["O", 0.2812, 0.6157, 0.5562], ["O", 0.7299, 0.0069, 0.6195], ["O", 0.5129, 0.1823, 0.8517], ["O", 0.2473, 0.9514, 0.9584], ["O", 0.4632, 0.5812, 0.711], ["O", 0.6889, 0.6254, 0.9766], ["O", 0.852, 0.9629, 0.7921], ["O", 0.2667, 0.5201, 0.777], ["Hf", 0.1326, 0.7894, 0.7197], ["O", 0.3189, 0.7548, 0.5003], ["O", 0.2409, 0.4164, 0.8468], ["O", 0.1917, 0.7798, 0.5955], ["O", 0.3669, 0.9237, 0.4578], ["O", 0.5354, 0.2624, 0.5143], ["O", 0.846, 0.7823, 0.6057], ["O", 0.6455, 0.1978, 0.6379], ["O", 0.1901, 0.4671, 0.6775], ["O", 0.72, 0.5991, 0.6979], ["Hf", 0.8871, 0.3553, 0.9193], ["Hf", 0.7334, 0.7207, 0.7428], ["O", 0.8513, 0.8438, 0.8528], ["Hf", 0.5937, 0.9453, 0.7516], ["O", 0.8253, 0.3434, 0.8674], ["O", 0.8261, 0.3767, 0.6192], ["Hf", 0.7695, 0.5141, 0.646], ["Hf", 0.7121, 0.9033, 0.8366], ["O", 0.6716, 0.3777, 0.7558], ["Hf", 0.4564, 0.2544, 0.8982], ["O", 0.8879, 0.3585, 0.9817], ["Si", 0.777, 0.7059, 0.5756], ["Si", 0.76, 0.6297, 0.9353], ["Si", 0.5474, 0.8355, 0.678], ["O", 0.212, 0.0264, 0.8842], ["Hf", 0.8812, 0.981, 0.7351], ["Si", 0.9631, 0.5959, 0.5309], ["O", 0.931, 0.9594, 0.6675], ["O", 0.6489, 0.6049, 0.7684], ["O", 0.3547, 0.5783, 0.6463], ["Hf", 0.0004, 0.2884, 0.7507], ["O", 0.3735, 0.5377, 0.4941], ["O", 0.9976, 0.5952, 0.486], ["Si", 0.3095, 0.4251, 0.8075], ["Si", 0.8735, 0.8591, 0.9465], ["O", 0.8472, 0.1808, 0.6051], ["Si", 0.2465, 0.6463, 0.79], ["O", 0.7991, 0.2608, 0.688], ["O", 0.0802, 0.9496, 0.8301], ["Hf", 0.7903, 0.8789, 0.6461], ["O", 0.8525, 0.6686, 0.5386], ["O", 0.3407, 0.7359, 0.7815], ["Si", 0.3812, 0.6561, 0.685], ["O", 0.9189, 0.5272, 0.6615], ["O", 0.2581, 0.4716, 0.945], ["O", 0.2297, 0.6408, 0.8364], ["O", 0.5092, 0.744, 0.9313], ["O", 0.4396, 0.7671, 0.6674], ["O", 0.3481, 0.2856, 0.5516], ["O", 0.5321, 0.9689, 0.688], ["Si", 0.05, 0.0009, 0.6527], ["O", 0.7345, 0.3377, 0.5354], ["Si", 0.5672, 0.7097, 0.8903], ["Si", 0.1868, 0.9071, 0.5839], ["O", 0.1366, 0.3013, 0.5166], ["O", 0.9579, 0.3307, 0.4676], ["O", 0.2478, 0.9125, 0.7493], ["O", 0.5969, 0.2257, 0.9286], ["O", 0.8707, 0.8617, 0.9948], ["Hf", 0.3542, 0.9388, 0.515], ["O", 0.794, 0.8552, 0.708], ["O", 0.0349, 0.3148, 0.6009], ["O", 0.6723, 0.7735, 0.5597], ["O", 0.6038, 0.2188, 0.7085], ["Hf", 0.2499, 0.1155, 0.9299], ["O", 0.693, 0.2176, 0.8079], ["O", 0.2679, 0.7039, 0.7032], ["O", 0.681, 0.6434, 0.899], ["O", 0.0873, 0.9624, 0.6089], ["O", 0.5883, 0.7963, 0.7213], ["O", 0.4682, 0.4117, 0.8904], ["O", 0.0488, 0.3335, 0.9234], ["Hf", 0.7576, 0.3932, 0.818], ["O", 0.2786, 0.3999, 0.6093], ["Si", 0.7245, 0.1307, 0.6058], ["O", 0.0026, 0.881, 0.9376], ["Hf", 0.9448, 0.2618, 0.6483], ["O", 0.4061, 0.1414, 0.944], ["O", 0.0965, 0.5473, 0.8881], ["Si", 0.3351, 0.8684, 0.7831], ["Hf", 0.7236, 0.1071, 0.9254], ["O", 0.9167, 0.1454, 0.7383], ["O", 0.6472, 0.4101, 0.671], ["O", 0.3625, 0.2994, 0.4731], ["O", 0.4943, 0.6201, 0.8663], ["O", 0.0117, 0.3382, 0.694], ["O", 0.6193, 0.096, 0.4619], ["Si", 0.5735, 0.7746, 0.5283], ["Si", 0.1262, 0.6573, 0.8649], ["O", 0.3028, 0.3046, 0.7864], ["O", 0.7918, 0.9538, 0.9324], ["O", 0.4359, 0.2891, 0.6636], ["O", 0.375, 0.1042, 0.51], ["Hf", 0.1771, 0.3011, 0.5729], ["O", 0.7192, 0.0545, 0.7382], ["O", 0.9466, 0.2142, 0.5311], ["O", 0.8195, 0.5106, 0.9365], ["Hf", 0.474, 0.1376, 0.6806], ["Si", 0.0252, 0.2492, 0.4958], ["Si", 0.2014, 0.219, 0.7885], ["Si", 0.3679, 0.6437, 0.5215], ["Si", 0.2476, 0.5055, 0.6383], ["O", 0.2908, 0.9096, 0.8251], ["O", 0.0625, 0.6564, 0.5537], ["O", 0.4344, 0.4604, 0.8165], ["Hf", 0.1505, 0.827, 0.9415], ["O", 0.9426, 0.4723, 0.547], ["Hf", 0.0442, 0.5166, 0.6953], ["Si", 0.3129, 0.084, 0.6157], ["O", 0.1993, 0.9278, 0.5377], ["O", 0.038, 0.6799, 0.699], ["O", 0.3928, 0.1099, 0.7283], ["O", 0.4963, 0.8844, 0.5321], ["O", 0.167, 0.1753, 0.7437], ["O", 0.0444, 0.1324, 0.6564], ["Hf", 0.1837, 0.4091, 0.9009], ["O", 0.5627, 0.3467, 0.5833], ["O", 0.1327, 0.6912, 0.7703], ["O", 0.0234, 0.694, 0.8367], ["Hf", 0.6051, 0.5072, 0.7274], ["Si", 0.5084, 0.4913, 0.8545], ["O", 0.2269, 0.1112, 0.814], ["Hf", 0.9633, 0.854, 0.8106], ["O", 0.0808, 0.147, 0.4692], ["O", 0.0896, 0.2812, 0.7993], ["O", 0.1553, 0.5735, 0.6143], ["O", 0.6945, 0.0674, 0.8676], ["O", 0.6305, 0.459, 0.8429], ["O", 0.6018, 0.8173, 0.8655], ["Si", 0.1996, 0.999, 0.8384], ["O", 0.1652, 0.7569, 0.8926], ["O", 0.28, 0.2573, 0.902], ["Si", 0.405, 0.2335, 0.5125], ["O", 0.861, 0.5158, 0.8153], ["O", 0.6806, 0.8358, 0.7839], ["O", 0.2217, 0.1647, 0.5976], ["O", 0.0156, 0.4772, 0.7516], ["O", 0.6428, 0.8137, 0.6475], ["Si", 0.625, 0.2771, 0.5492], ["Hf", 0.9726, 0.5952, 0.7906], ["O", 0.3068, 0.0809, 0.663], ["Hf", 0.8773, 0.3343, 0.5641], ["O", 0.1379, 0.9469, 0.6844], ["O", 0.6058, 0.0233, 0.806], ["O", 0.8466, 0.7316, 0.9362], ["O", 0.8822, 0.8983, 0.4711], ["O", 0.448, 0.9199, 0.7714], ["Hf", 0.746, 0.2186, 0.7485], ["Hf", 0.2458, 0.0529, 0.7175], ["O", 0.4343, 0.1372, 0.6106], ["O", 0.6605, 0.1561, 0.5655], ["O", 0.8608, 0.3168, 0.7753], ["O", 0.6252, 0.7611, 0.4853], ["O", 0.659, 0.0772, 0.9795], ["Hf", 0.426, 0.3061, 0.6077], ["O", 0.3043, 0.962, 0.5986], ["O", 0.133, 0.7025, 0.9791], ["Si", 0.6225, 0.1301, 0.8327], ["O", 0.7377, 0.5992, 0.5999], ["Si", 0.6736, 0.2803, 0.6736], ["Si", 0.1725, 0.6582, 0.5786], ["O", 0.8819, 0.716, 0.7728], ["O", 0.8469, 0.1995, 0.9311], ["O", 0.4889, 0.6733, 0.5378]]}, "definitions": "The barrier for holes is the channel's valence edge less the insulator's, and that for electrons is the insulator's conduction edge less the channel's. By our own rule, the glass's valence edge passes over one filled level for every 20 anions, which in oxides usually puts it 0.2 to 0.7 eV under the highest, and with nitrogen can put it further. Its conduction edge passes over up to as many empty levels that are spread over fewer than ten atoms.", "run_times": ["r²SCAN and HSE06 on the channel's crystal in our DFT code (8 atoms): 52 s on 16 vCPUs (AMD EPYC).", "melt, quench and vibrations of the glass with PET-MAD, 6 runs (108 atoms): 848 to 2,033 s each on 4 vCPUs (AMD EPYC, Intel Xeon).", "r²SCAN relaxation of the glass in our DFT code, 6 runs (108 atoms): 125 to 521 s each on 16 vCPUs (AMD EPYC, Intel Xeon).", "levels of the glass in our DFT code, once with HSE06 and twice with dielectric-dependent PBE0, 6 runs (108 atoms): 339 to 556 s each on 16 vCPUs (AMD EPYC).", "melt and quench of the insulator on the channel with PET-MAD, 10 runs (262 atoms): 692 to 3,668 s each on 16 vCPUs (AMD EPYC, Intel Xeon).", "r²SCAN relaxation of the stack in our DFT code, 10 runs (262 atoms): 321 to 1,070 s each on 16 vCPUs (AMD EPYC, Intel Xeon)."]}